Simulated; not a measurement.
{"formula": "CaPdAu11", "space_group": "C2/m", "property": "Mössbauer parameters", "of": {"nucleus": "197Au"}, "method": {"name": "r²SCAN", "program": "dft", "known_error": "Those of linear gold(I) were 11 to 38% too small, and those of square-planar gold(III) up to 1.9 mm/s off, most of all where the measured one is near zero."}, "notes": ["Spin–orbit coupling is left out, which can move the gradients at and beside Au. In our tests it moved some heavy elements' by next to nothing, and Bi's in Bi₂Se₃ by over half.", "Where the asymmetry is near 1, the signs and Vzz's axis say little."], "structure": {"cell": {"a": 5.689, "b": 13.261, "c": 7.07, "beta": 112.57}, "sites": [["Ca", "2a", 0, 0, 0], ["Pd", "2c", 0, 0, 0.5], ["Au", "2d", 0, 0.5, 0.5], ["Au", "4e", 0.25, 0.25, 0], ["Au", "8j", 0.1115, 0.3926, 0.2172], ["Au", "8j", 0.16, 0.1702, 0.3479]], "relaxed_in": "r²SCAN", "starting_structure": "a calculated one from the Alexandria database"}, "values": {"sites": {"Au1": {"isomer_shift_mm_per_s": null, "quadrupole_splitting_mm_per_s": -2.31, "Vzz_1e21_V_per_m2": -20.6, "asymmetry": 0.6, "Vzz_axis": "at 41° to its shortest bond (to Au)"}, "Au2": {"isomer_shift_mm_per_s": null, "quadrupole_splitting_mm_per_s": -1.89, "Vzz_1e21_V_per_m2": -16.0, "asymmetry": 0.85, "Vzz_axis": "at 38° to its shortest bond (to Au)"}, "Au3": {"isomer_shift_mm_per_s": null, "quadrupole_splitting_mm_per_s": -2.43, "Vzz_1e21_V_per_m2": -22.8, "asymmetry": 0.15, "Vzz_axis": "at 32° to its shortest bond (to Au)"}, "Au4": {"isomer_shift_mm_per_s": null, "quadrupole_splitting_mm_per_s": -1.59, "Vzz_1e21_V_per_m2": -13.7, "asymmetry": 0.76, "Vzz_axis": "at 33° to its shortest bond (to Pd)"}}}, "ground_state": {"method": "r²SCAN", "program": "dft", "energy_above_hull_meV_per_atom": 28, "magnetic_order": "none"}, "notes_on_the_results": {"notes": ["The parameters are for atoms at rest. Velocities are for the γ ray of 77.3 keV. The splitting has the sign of eQVzz, for the ground level's tabulated quadrupole moment Q of +547 mb (Stone, IAEA, INDC(NDS)-0833, 2021). A site's number counts its element's sites in the structure's order.", "At Au1 the isomer shift comes out as +0.57 mm/s.", "At Au2 the isomer shift comes out as +0.21 mm/s.", "At Au3 the isomer shift comes out as +0.76 mm/s.", "At Au4 the isomer shift comes out as +0.43 mm/s.", "By Löwdin's projections in the DFT code, Au1's d orbitals hold 9.73 electrons, and dxy + dx²−y² − (dxz + dyz)/2 − dz² is +0.03, with z along the axis of Vzz; Au2's d orbitals hold 9.73 electrons, and dxy + dx²−y² − (dxz + dyz)/2 − dz² is +0.03, with z along the axis of Vzz; Au3's d orbitals hold 9.76 electrons, and dxy + dx²−y² − (dxz + dyz)/2 − dz² is +0.04, with z along the axis of Vzz. These counts move charge from anions to cations, so they compare only between sites with like neighbours, and to about 0.03 electron. A positive imbalance makes Vzz more positive, but uneven p orbitals, which aren't counted, often outweigh it.", "The isomer shift is against a source in Pt, from the density at the nucleus by a straight line that is fitted to the measured shifts of 12 sites. It misses those by nearly a fifth of their range, so the shift isn't given as a value."]}, "run_times": {"this_property": ["r²SCAN single point with electric field gradients (13 atoms, 864 k-points): 52 s on 16 vCPUs (Intel Xeon).", "r²SCAN single point with electric field gradients on a coarser k-mesh as a check (13 atoms, 420 k-points): 3.0 min on 4 vCPUs (Intel Xeon).", "r²SCAN single point (13 atoms, 420 k-points): 35 s on 16 vCPUs (AMD EPYC).", "Together these used 35 vCPU-minutes."]}}